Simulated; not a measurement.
{"formula": "Zn3InSb3", "space_group": "R-3", "property": "Bader charges", "method": {"name": "r²SCAN+rVV10, with Bader's analysis of the density", "program": "our DFT code", "known_error": "In our tests on over 100 crystals, our DFT code's and VASP's mean charges of an element differed by 0.01 e in the median, and by about 0.3 e at most, in perchlorates, where our DFT code's match a calculation with all the electrons."}, "notes": ["A Bader charge is not an oxidation state: in a salt it's usually smaller, and in an alloy it also counts how the atoms share the space.", "Our own script averages the atoms' charges, and gives any maximum of the density on a bond between two like atoms of a non-metal or metalloid to those atoms.", "Electrons between the atoms, as in an electride, count as an atom's unless the density has a maximum there.", "The values leave out spin–orbit coupling."], "structure": {"cell": {"a": 7.374, "c": 22.374}, "sites": [["Zn", "18f", 0.0047, 0.327, 0.4643], ["In", "6c", 0, 0, 0.3356], ["Sb", "18f", 0.0034, 0.3429, 0.5858]], "relaxed_in": "r²SCAN+rVV10", "starting_structure": "a calculated one from the Alexandria database"}, "values": {"mean_charges_e": {"Zn": 0.28, "In": 0.58, "Sb": -0.48}, "mean_basin_volumes_Å3": {"Zn": 17.1, "In": 22.8, "Sb": 33.9}}, "ground_state": {"method": "r²SCAN+rVV10", "program": "our DFT code", "energy_above_hull_meV_per_atom": 91, "magnetic_order": "none"}, "run_times": {"this_property": ["Our DFT code, r²SCAN+rVV10 single point with Bader charges (14 atoms, 320 k-points): 26 s on 16 vCPUs (Intel Xeon)."]}}